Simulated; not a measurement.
{"step": "Ni(CH2CHCH2)2* → Ni(CH2CHCH2)* + CH2CHCH2*", "covered_by": "Cl*, 9 in the cell, or 7.8 a nm²", "face": "NiSi₂(111)", "about": "Part of a network of reactions for the thermal atomic layer deposition of NiSi2 on itself. The slab was cut from the crystal at rev-vdW-DF2's lattice (a = 5.437 Å), and is 10.9 Å thick, with its lowest 50% of atoms held and Si outermost. In rev-vdW-DF2 it had the lowest surface energy of 18 endings of 9 low-index faces that aren't polar, each in its smallest cell, at chemical potentials midway between those of the film's equilibria with its two neighbouring solids. In rev-vdW-DF2's tests of this slab with Cl, CO and an adatom, a finer k-mesh than the energies' moved an energy of adsorption by up to 0.02 eV (2.5%), a wider cell (where the site was the same) by 0.009 eV (1.1%), and more held layers by 0.01 eV (1.2%), where the percentages are of those energies' mean size.", "method": "Plane-wave PAW DFT in our DFT code. rev-vdW-DF2 made the structures and vibrations, from starts that learned potentials proposed, and r²SCAN+rVV10, optB88-vdW and RPBE are single points on those structures. optB88-vdW is close kin to rev-vdW-DF2, so their agreement shows little. RPBE has no dispersion, so it binds large fragments too weakly, to the slab and to each other. A star marks what is adsorbed. Energies are electronic, with no zero-point energy unless they say so. PET-MAD ran with D3 dispersion. The slab is Ni36Si72, with its lowest 54 atoms held, in a cell of 1.15 nm² by 30 Å, with a dipole correction. Its k-mesh is 2×2 shifted for structures and 3×3 shifted for energies, which are extrapolated from a Gaussian smearing of 0.2 eV. Each energy had a search for lower electronic states. rev-vdW-DF2's also tested for a magnet, and the other methods have spin only where it found one. In a bond or a structure the slab's atoms are marked (s) and the layer's (l), and z is from the slab's highest atom under the layer alone. Atoms count as bonded within 1.22 times the sum of their covalent radii plus 0.1 Å, and hollows of different stacking aren't told apart. Wavenumbers are with the slab held still, so by the reduced mass the stretch of a bond to one of its atoms is too low, by up to about half where that atom is much the lighter. The layer is held still too, so the stretch of a heavy atom's bond to one of its light atoms can be several times too low. The layer's copies are spectators, and whatever the equation names is added to them. Every structure has that same count, which stay whole on the slab but are arranged anew, and its energy is taken against the layer alone, as its own search arranged it, which needn't be the lowest way. What is added can squeeze the spectators into the rest of a small cell, which can cost more than on a wide face at this coverage. Only a metal atom that is added, bare or in a complex, may bond to spectators, and not if one of its ligands is their like. Any other bond to one counts as another species, and so as another step. Whether such a layer would form, or last at a process's temperature, isn't tested here. Each reactant and product is at its lowest found, in a cell of its own with the whole layer. But Ni(CH2CHCH2)2* was sought by landing the free molecule, so a lower form may lie behind a barrier. A path may pass through such a form, and the values still count from the given one.", "the_layer_alone_in_rev-vdW-DF2": {"copies_by_their_bonds": {"Cl to 1 Si": 9}}, "search": "The learned potential PET-MAD began 32 scans, tried tops in 64 further arrangements of the spectators, and refined the lowest. DFT tried 3 of its lowest paths, and a lower one may exist. Moves between sites, of the spectators too, are taken to be faster than the step.", "known_errors": ["Against 15 barriers of small molecules on Ru, Rh, Ir and NiAl, derived from measurements (three are those of functionals that match molecular beams, one of them RPBE), the mean absolute error was 0.41 eV (46% of the mean size) in rev-vdW-DF2, 0.50 (55%) in r²SCAN+rVV10, 0.35 (39%) in optB88-vdW and 0.16 (18%) in RPBE. On average rev-vdW-DF2 put the 7 from the gas 0.56 eV (77%) too low, the 5 splittings on the surface 0.29 eV (31%) too low and the 3 recombinations 0.28 eV (22%) too high. In rev-vdW-DF2, 29 differences between them of over 0.2 eV (0.87 on average) were 58% off, and 86% had the right sign. So rev-vdW-DF2 missed our pass mark (0.2 eV and 25%, with differences under 50% off and 85% right in sign). RPBE met it. Trends between faces are barely tested. No measured case had a halogen, a precursor or a large ligand, or was on Mo or a silicide.", "In all 26 whole reactions that were checked against tabulated enthalpies (of metal halides, carbonyls and RuO₄), all four methods put the way from the gaseous precursor to the film too far uphill, by a mean 1.6 to 1.9 eV a molecule (47% to 57% of the mean size). Their spread doesn't show this error, and how it's shared among the steps is unknown.", "That check is of clean faces. Among spectators only two values were checked, water's binding among O on Ru and CO's barrier to burning among O on Rh (with 0.44 of a layer, against the measured 0.5), and the mean absolute error was 0.18 eV (20% of the mean size) in rev-vdW-DF2, 0.33 (37%) in r²SCAN+rVV10, 0.18 (21%) in optB88-vdW and 0.27 (30%) in RPBE. These are too few for a pass.", "A lower arrangement may exist. A fragment that is no step's reactant has seldom had such a start.", "Of 161 random states and tops on covered faces, a search twice as long from another seed found one lower by over 0.1 eV for 29 (18%), by 1.12 eV at most, and only a higher one for 25. It found one for 1 of the 2 that had none.", "In 14 random cases with no spin in the narrower cells, VASP's r²SCAN+rVV10 gave the saddles' heights over their two ends within 0.008 eV of this program's on average (1.0% of their mean size), and 0.04 eV at worst."], "outcome": "The top is a saddle that was converged on DFT's forces, with a negative curvature along its mode. DFT relaxations from its two sides gave the structures before and after it. Those could stop at 0.05 eV/Å, so either may be a shelf and no true minimum.", "top_above_the_reactants_eV": {"covered": {"rev-vdW-DF2": 1.04, "r²SCAN+rVV10": 1.06, "optB88-vdW": 1.02, "RPBE": 2.14, "range": "1.12 eV, 85% of their mean size (0.04 eV without RPBE)"}, "clean": {"rev-vdW-DF2": 0.17, "r²SCAN+rVV10": 0.15, "optB88-vdW": 0.15, "RPBE": 0.08}}, "top_above_the_free_molecule_eV": {"covered": {"rev-vdW-DF2": 0.45, "r²SCAN+rVV10": 0.43, "optB88-vdW": 0.26, "RPBE": 2.22, "range": "1.96 eV, 233% of their mean size (0.19 eV without RPBE)", "signs": "agree"}, "clean": {"rev-vdW-DF2": -2.73, "r²SCAN+rVV10": -3.03, "optB88-vdW": -2.83, "RPBE": -1.44}}, "rise_of_the_top_from_the_clean_face_eV": {"rev-vdW-DF2": 3.18, "r²SCAN+rVV10": 3.45, "optB88-vdW": 3.09, "RPBE": 3.66, "range": "0.57 eV, 17% of their mean size (0.36 eV without RPBE)", "signs": "agree"}, "rates": {"about": "By transition-state theory, at kT/h over the highest in free energy of the top and the two sides, with no tunnelling, diffusion or count of equivalent paths. Where two fragments meet, a constant is per site, and is to be multiplied by both coverages. The adsorbate's atoms vibrate harmonically on a rigid slab, with imaginary modes and those under 50 cm⁻¹ raised to that, which understates the entropy of what is loosely bound. They leave out the layer's own vibrations and the entropy of its arrangements. The products apart have no energy here, so no rise to them is counted.", "°C": [200, 300, 400], "forward": {"rev-vdW-DF2_zero_point_change_to_the_top_eV": 0.02, "rev-vdW-DF2_prefactor_over_the_top_at_300_°C_per_s": "1.6e+11", "log10_rate_constant_per_s": {"rev-vdW-DF2": [-0.1, 1.9, 3.3], "r²SCAN+rVV10": [-0.2, 1.8, 3.1], "optB88-vdW": [0.2, 2.1, 3.4], "RPBE": [-11.7, -7.8, -4.9], "range": [11.9, 9.9, 8.3], "range_without_RPBE": [0.4, 0.3, 0.3]}}, "from_the_gas": {"about": "Of an ideal gas that is trapped at every collision, and then either leaves or takes this step, on 15 sites a nm². It assumes a free way to where the path begins, which may be a ready hole in the layer, so the real chance may be orders of magnitude lower.", "collisions_per_site_and_s_at_10_Pa": [6800.0, 6200.0, 5700.0], "log10_chance_per_collision_if_the_way_in_is_free": {"rev-vdW-DF2": [-11.2, -10.1, -9.3], "r²SCAN+rVV10": [-10.9, -9.9, -9.1], "optB88-vdW": [-9.2, -8.4, -7.9], "RPBE": [-30.1, -25.7, -22.6], "range": [20.9, 17.3, 14.7], "range_without_RPBE": [2.0, 1.7, 1.4]}}}, "in_rev-vdW-DF2": {"apart": {"Ni(CH2CHCH2)2*": "it lies clear of the slab"}, "along_the_path": {"before": {"eV_against_the_top_on_the_structures_mesh": -0.11, "parting_Ni1–C15_Å": 2.11, "bonded": "C to 1 Si; Ni to a spectator's Cl (×2)"}, "top": {"eV_against_the_top_on_the_structures_mesh": 0.0, "parting_Ni1–C15_Å": 2.71, "bonded": "C to 1 Si; Ni to a spectator's Cl (×2)"}, "after": {"eV_against_the_top_on_the_structures_mesh": -0.02, "parting_Ni1–C15_Å": 3.2, "bonded": "C to 1 Si; Ni to a spectator's Cl (×2)"}}, "at_the_top": {"bonds_to_the_slab_Å": {"C10–Si(s)": [1.93]}, "own_bonds_Å": {"Ni1–C2": 2.01, "Ni1–C5": 1.95, "C2–C5": 1.41, "Ni1–C7": 2.01, "C5–C7": 1.41, "C10–C13": 1.49, "C13–C15": 1.34}, "bader_charge_e": 0.11, "bader_charges_e": {"Ni1": 0.63, "C2": -0.1, "C5": -0.05, "C7": -0.11, "C10": -0.65, "C13": -0.01, "C15": -0.09}, "work_function_eV": {"the_layer_alone": 5.79, "with_it": 4.5}, "wavenumbers_cm-1": "39i 67 90 100 106 133 146 165 190 219 295 327 369 374 428 519 544 604 716 730 747 871 898 930 931 936 956 991 1016 1072 1113 1176 1189 1218 1298 1362 1377 1400 1460 1480 1600 2940 3024 3032 3033 3034 3070 3079 3117 3122 3126", "to_the_nearest_spectators_Å": ["Ni1–Cl(l) 2.26", "Ni1–Cl(l) 2.27", "H11–Cl(l) 2.46"], "structure_Å": "Ni1 0.00 0.00 3.46; C2 -0.27 -1.23 5.03; H3 -0.97 -0.70 5.67; H4 -0.51 -2.27 4.81; C5 1.06 -0.77 4.90; H6 1.86 -1.44 4.56; C7 1.22 0.63 4.92; H8 2.17 1.07 4.61; H9 0.59 1.26 5.55; C10 -3.34 1.15 1.89; H11 -4.42 1.36 2.03; H12 -3.25 0.07 2.03; C13 -2.55 1.87 2.93; H14 -2.20 2.88 2.70; C15 -2.26 1.34 4.13; H16 -1.75 1.93 4.89; H17 -2.66 0.36 4.42; Si(s) -3.04 1.48 0.02; Cl(l) 0.77 1.68 2.16; Cl(l) -1.31 -1.34 2.18; Cl(l) -4.92 3.65 1.29"}}, "notes": ["Ni(CH2CHCH2)2* is bound differently on the clean face (Ni to 1 Ni and 2 Si; C to 1 Si (×2)), so the two faces' values are of unlike states.", "The two faces' tops are bound in unlike ways, so their difference includes a change of path."], "doubts": ["Some of these results are doubtful; see the notes after them."], "notes_on_the_results": {"doubts": ["On PET-MAD 9 of 56 starts of Ni(CH2CHCH2)2* broke up, so it may split where it reaches the slab, as most of those starts put it in a ready hole in the layer. Its state is only the lowest that stayed whole.", "The top, with the layer, moves an atom of the slab by about 1.04 Å, so it doesn't simply lie on the face as that was cut."]}, "run_times": ["a search for a fragment's layers with the learned potential PET-MAD (126 atoms): 3,204 s on 16 vCPUs (AMD EPYC).", "anneals by molecular dynamics, and relaxations with a learned potential, and not DFT (117 atoms): 28 s on one shared H100.", "relaxations with a learned potential, and not DFT (117 atoms): 1 s on one shared H100.", "rev-vdW-DF2 relaxation of a slab in our DFT code, 2 runs (117 atoms): 87 to 100 s each on 16 vCPUs (AMD EPYC).", "rev-vdW-DF2 single point on a slab in our DFT code, with a search for lower electronic states, 4 runs (117 to 134 atoms): 42 to 847 s each on 16 vCPUs (AMD EPYC, Intel Xeon).", "a search for a fragment's poses with the learned potential PET-MAD (125 atoms): 778 s on 16 vCPUs (AMD EPYC).", "a search for a step's saddles with the learned potential PET-MAD, 2 runs (125 to 134 atoms): 1,961 to 3,790 s each on 16 vCPUs (AMD EPYC).", "a search for a fragment's poses among spectators with the learned potential PET-MAD (134 atoms): 1,397 s on 16 vCPUs (AMD EPYC).", "rev-vdW-DF2 search for a saddle and its ends in our DFT code, with the learned potential PET-MAD choosing the steps (134 atoms): 888 s on 16 vCPUs (AMD EPYC).", "r²SCAN+rVV10 single point on a slab in our DFT code, with a search for lower electronic states, 2 runs (117 to 134 atoms): 245 to 342 s each on 16 vCPUs (AMD EPYC, Intel Xeon).", "optB88-vdW single point on a slab in our DFT code, with a search for lower electronic states, 2 runs (117 to 134 atoms): 77 to 93 s each on 16 vCPUs (AMD EPYC).", "RPBE single point on a slab in our DFT code, with a search for lower electronic states, 2 runs (117 to 134 atoms): 54 to 69 s each on 16 vCPUs (AMD EPYC).", "rev-vdW-DF2 force constants of an adsorbate by finite differences in our DFT code, 3 runs (134 atoms): 683 to 2,338 s each on 16 vCPUs (AMD EPYC, Intel Xeon)."]}